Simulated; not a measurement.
{"formula": "HgCdSe2", "space_group": "P3m1", "property": "spontaneous polarisation and its reversal", "method": {"name": "r²SCAN+rVV10, with a search for a non-polar structure from which the Berry phase could be followed, at 0 K", "program": "The DFT code, with our own scripts for that search", "known_error": "The error of these figures isn't known, since our tests against measurement counted no such run."}, "notes": ["The values leave out spin–orbit coupling."], "caution": "Some of these results are doubtful; see the notes after them.", "values": {"spontaneous_polarisation_μC_per_cm2": null, "switching_barrier_upper_bound_meV_per_atom": null, "polar_well_depth_upper_bound_meV_per_atom": null, "ideal_switching_field_upper_bound_MV_per_cm": null}, "structure": {"cell": {"a": 4.332, "c": 7.069}, "sites": [["Hg", "1a", 0, 0, 0], ["Cd", "1b", "1/3", "2/3", 0.4972], ["Se", "1a", 0, 0, 0.3769], ["Se", "1b", "1/3", "2/3", 0.8725]], "relaxed_in": "r²SCAN+rVV10", "starting_structure": "a calculated one from the Open Quantum Materials Database"}, "ground_state": {"method": "r²SCAN+rVV10", "program": "dft", "energy_above_hull_meV_per_atom": 18, "magnetic_order": "none"}, "notes_on_the_results": {"notes": ["This run failed a check, so its figures are only in these notes, as calculated, and aren't given as values. In r²SCAN+rVV10 the crystal's own gap is only 0.10 eV, under our limit of 0.15 eV, below which a Berry phase may not be converged.", "No polarisation or barrier is given. The reference is a non-polar structure halfway to the reversed crystal, but it has no gap, or nearly none, in r²SCAN+rVV10 (whose gaps are usually too narrow). Each atom is taken straight to a nearby place of its kind in the reversed copy, so routes on which a group turns far, and most on which layers slide, aren't tried.", "Relaxed with its symmetry held, the reference has space group P-6m2, and came out 97.6 meV per atom above the crystal.", "With its own axes and origin, it has a = 4.56 Å and c = 6.144 Å, with Hg at 1a (0, 0, 0), Cd at 1d (1/3, 2/3, 0.5), Se at 1b (0, 0, 0.5) and Se at 1c (1/3, 2/3, 0).", "The search went on to far references, which take a large shear, or a shift of over 1.2 Å for some atom or 0.56 Å as a root mean square. Their paths' values are printed only for comparison, since a real crystal may well not switch by so long a route.", "A far one, in space group C2/m, lies 45.8 meV per atom above the crystal. Its unrelaxed path's barrier is 242 meV per atom, and it carries 50.3 μC/cm².", "A far one, in space group P4/mmm, lies 71.8 meV per atom above the crystal. It gives no polarisation, since it has no gap, or nearly none, in r²SCAN+rVV10 (whose gaps are usually too narrow).", "The remaining notes are on the crystal's structure and ground state.", "In r²SCAN+rVV10, a gap as narrow as this crystal's is often half the real one, or less."]}, "run_times": {"this_property": ["r²SCAN+rVV10 relaxation, 4 runs (4 atoms): from 17 s (392 k-points, 6 steps) to 26 s (336 k-points, 11 steps) on 4 vCPUs (AMD EPYC), summing to 85 s.", "r²SCAN+rVV10 relaxation, 5 runs (4 atoms): from 10 s (196 k-points, 6 steps) to 37 s (378 k-points, 17 steps) on 16 vCPUs (AMD EPYC), summing to 97 s.", "The learned potential PET-OMat, screening of polarisation-switching paths (4 atoms, 2 paths): 17 s on 4 vCPUs (AMD EPYC).", "r²SCAN+rVV10 single point with band energies (4 atoms, 256 k-points, bands at 688 k-points): 10 s on 16 vCPUs (AMD EPYC).", "r²SCAN+rVV10 single point with band energies, 2 runs (4 atoms, 256 k-points): 14 s (bands at 74 k-points) and 15 s (bands at 15 k-points) on 4 vCPUs (AMD EPYC).", "r²SCAN+rVV10 single point with Berry-phase polarisation, 9 runs (4 atoms, 847 k-points): 32 to 71 s each on 16 vCPUs (AMD EPYC), summing to 6.5 min.", "r²SCAN+rVV10 single point with Berry-phase polarisation (4 atoms, 847 k-points): 63 s on 4 vCPUs (AMD EPYC).", "Together these used 2.4 vCPU-hours."]}}